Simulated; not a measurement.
{"property": "adsorption energy", "adsorbate": "SiH2(NMe2)2", "adsorbate_name": "bis(dimethylamino)silane", "adsorbate_formula": "C4H14N2Si", "surface": "bare Mo(110)", "series": ["Adsorption of the dimethylaminosilanes on bare Mo(110), changing the number of amino groups", "Adsorption of the disubstituted silanes, SiH2X2, on bare Mo(110), changing the group X", "Adsorption of SiH2(NMe2)2 on the close-packed faces of bare metals, changing the metal", "Adsorption of SiH2(NMe2)2 on the metals, nitrides and oxides that meet in selective deposition, changing the surface"], "definition": "The energy of the slab with one adsorbate, less those of the relaxed clean slab and the free adsorbate, so that a negative one means binding. It has no zero-point, thermal or spin–orbit term.", "method": "Plane-wave PAW DFT, with a dipole correction and Gaussian smearing of 0.2 eV, extrapolated to none. r²SCAN+rVV10 relaxed the slabs at a cutoff of 570 eV with a Γ-centred 3×3 mesh. rev-vdW-DF2 and vdW-DF2 each relaxed the lowest structure and its references again, with no search of its own (so a looser form may be lower in it) and with the slab scaled to its own lattice, at 510 eV (570 for vdW-DF2). The free adsorbate is in a box, at Γ with 0.01 eV of smearing, relaxed from a conformer that the learned potential OrbMol chose. The DFT code's cutoffs are the middle of a smooth edge, and its single points have its search for lower electronic states. The slab's runs have no spin.", "slab": "The slab was cut from the bulk crystal, with 4 atomic layers. The lowest 2 are held at the bulk's places. Its cell has 64 Mo, and one adsorbate on one side, which is 0.89 per nm².", "search": "The learned potential PET-MAD with D3 and another learned potential proposed poses from 240 starts and 48 further moves. DFT took a few steps in 7 trials, and went on to relax 3. The search was for the whole molecule, and didn't look for its reactions, whose products may lie much lower. Starts were put in contact, so a barrier may lie between the gas and a structure here.", "known_errors": "Against 16 measured energies of NH₃ and small organic molecules on Cu, Ag, Au and Pt, r²SCAN+rVV10 failed our check. It missed them by 0.22 eV on average (31% of their mean), always binding too strongly, and changes between like cases by 0.22 eV (42%). The other methods' errors in the energies were 11% in rev-vdW-DF2, 34% in vdW-DF2 and 55% in RPBE (4 cases). None of those adsorbates had Si. Against the RPA on its own structures, on Cu, Ru, Mo and TiN, r²SCAN+rVV10 bound molecules more strongly by 0.42 eV on average (44%, in 38 cases), and atoms and radicals by 0.45 eV (12%, in 17). rev-vdW-DF2 did so by 21% and 13%. In 70 random cases, two searches that were at least as thorough as this one differed by over 0.05 eV in five (by up to 1.2 eV, or about 50%), and in a sixth only one of them found a minimum with the molecule whole. So a lower structure is missed in a few per cent or more. In 25 cases, 1.3 to 2 times the area moved the energy by 0.02 eV on average (1%), and 0.19 at most. On ten metallic faces two more held layers moved CO's and O's energies by 0.06 eV on average (2%), and by 0.13 at most.", "adsorption_energy_eV": {"r²SCAN+rVV10": -3.52, "rev-vdW-DF2": -3.18, "vdW-DF2": -1.89}, "agreement": "The 3 functionals agree on the sign. They span 1.63 eV, or 46% of r²SCAN+rVV10's value.", "log10_of_the_desorption_rate_per_s": {"about": "Only an estimate, which takes the binding energy for the barrier. Its prefactor of 1e16 per second is assumed, and could be off by two or three powers of ten. Each 0.1 eV of error in the energy is about another, and r²SCAN+rVV10 mostly binds too strongly, so the true rate is probably higher, and may lie outside the range. A reaction may come first.", "150 °C": {"r²SCAN+rVV10": -26, "range_over_the_functionals": [-26, -7]}, "300 °C": {"r²SCAN+rVV10": -15, "range_over_the_functionals": [-15, -1]}}, "in_r²SCAN+rVV10": {"geometry": {"about": "A bond here is a distance within 0.4 Å of the sum of two covalent radii, or 0.3 Å with H.", "binding": "Its Si is bonded to 2 Mo of the surface; 2 of its H are each bonded to 1 Mo of the surface; 1 of its N is bonded to 1 Mo of the surface.", "bonds_to_the_surface": {"adsorbate Si (which had bonds to 2 H and 2 N) to surface Mo": {"ang": [2.54, 2.54], "bond_index_ICOBI": [0.38, 0.38]}, "adsorbate H (which had bonds to 1 Si) to surface Mo": {"ang": [1.82, 1.82], "bond_index_ICOBI": [0.3, 0.3]}, "adsorbate N (which had bonds to 2 C and 1 Si) to surface Mo": {"ang": [2.33], "bond_index_ICOBI": [0.35]}}, "height_of_its_lowest_Si_over_the_outermost_Mo_ang": 1.98, "its_most_changed_bonds_free_and_adsorbed_ang": {"Si–H": [[1.492, 1.681], [1.492, 1.681]], "Si–N": [[1.712, 1.838], [1.712, 1.725]], "C–N": [[1.446, 1.474], [1.448, 1.475], [1.446, 1.452], [1.448, 1.452]]}, "angles_free_and_adsorbed_deg": {"at its bonded N": [[113.4, 121.3, 123.8], [107.0, 116.3, 116.3]]}, "largest_move_in_the_slab_but_for_H_ang": {"Mo": 0.16}, "shortest_distance_to_its_periodic_images_ang": 4.85}, "parts_of_the_energy_eV": {"straining_the_slab": 0.19, "straining_the_adsorbate": 1.82, "between_its_periodic_images_without_the_slab": -0.01, "joining_the_two_in_those_shapes": -5.52}, "rVV10's_term_within_the_whole_eV": -0.74, "bader_charges_e": {"net_on_the_adsorbate's_atoms": -0.59, "at_its_closest_bonds_before_and_after": {"adsorbate Si (which had bonds to 2 H and 2 N)": [3.02, 2.14], "adsorbate H (which had bonds to 1 Si)": [-0.72, -0.6], "adsorbate N (which had bonds to 2 C and 1 Si)": [-1.54, -1.44], "surface Mo": [-0.07, 0.13]}}, "dipole_of_the_free_adsorbate_debye": 0.91, "work_function_clean_and_covered_eV": [4.74, 3.75], "d_band_centre_of_the_clean_site_from_the_fermi_level_eV": {"Mo": -0.22}, "other_relaxed_structures": [{"binding": "Its Si is bonded to 2 Mo of the surface; 2 of its H are each bonded to 1 Mo of the surface; 1 of its N is bonded to 1 Mo of the surface.", "closest_bonds": ["adsorbate Si (which had bonds to 2 H and 2 N) to surface Mo, 2.52 Å", "adsorbate Si (which had bonds to 2 H and 2 N) to surface Mo, 2.52 Å"], "energy_from_the_same_zero_eV": -3.4}, {"binding": "Its Si is bonded to 2 Mo of the surface; 2 of its H are each bonded to 1 Mo of the surface.", "closest_bonds": ["adsorbate Si (which had bonds to 2 H and 2 N) to surface Mo, 2.55 Å", "adsorbate Si (which had bonds to 2 H and 2 N) to surface Mo, 2.55 Å"], "energy_from_the_same_zero_eV": -2.83}], "structure": {"about": "In Å, from the slab's nearest atom, with z along the outward normal.", "cell_ang": [[10.891, 0.0, 0.0], [-3.63, 10.268, 0.0], [0.0, 0.0, 28.0]], "adsorbate": ["Si 1.06 1.19 1.97", "H 0.10 -0.18 1.81", "H 2.03 2.55 1.81", "C 2.24 -1.10 3.13", "N 2.52 0.16 2.41", "C 3.61 0.83 3.13", "H 1.99 -0.89 4.18", "H 1.40 -1.63 2.67", "H 3.12 -1.75 3.10", "H 3.84 1.80 2.67", "H 3.33 1.00 4.18", "H 4.51 0.22 3.10", "C -0.94 1.13 3.94", "N 0.18 1.81 3.32", "C 0.45 3.10 3.94", "H -1.84 1.76 3.91", "H -1.17 0.20 3.42", "H -0.73 0.90 4.99", "H 1.25 3.62 3.43", "H 0.73 2.97 5.00", "H -0.44 3.74 3.91"], "nearest_atoms_of_the_slab": ["Mo 0.00 0.00 0.00", "Mo 1.83 2.58 0.00", "Mo 2.82 -0.06 0.11", "Mo 0.94 -2.59 -0.04", "Mo 4.58 2.57 -0.04", "Mo -0.93 2.59 0.01", "Mo 5.49 0.00 -0.02", "Mo 3.66 -2.59 -0.02", "Mo -2.73 0.01 -0.02", "Mo 0.91 5.15 -0.02", "Mo 3.65 5.14 -0.03", "Mo -1.80 -2.57 -0.03"]}}, "as_the_other_functionals_relaxed_it": {"rev-vdW-DF2": {"lattice_longer_by_percent": 0.1, "bond_from_its_Si_to_Mo_ang": 2.54}, "vdW-DF2": {"lattice_longer_by_percent": 2.7, "bond_from_its_Si_to_Mo_ang": 2.62}}, "orbital_levels_from_the_vacuum_eV": {"about": "An empty level within 1.2 eV of the vacuum is left out.", "r²SCAN+rVV10": {"free_adsorbate": {"highest_filled": -5.19}}}, "runs_below": "They are those on the slab with its adsorbate, and any that ran out of memory. The references' had like inputs, and are left out with their warnings. The first steps were stopped after six on purpose, which the DFT code can call a failure.", "run_times": ["relaxations with a learned potential, and not DFT (85 atoms): 36 s on one shared H100.", "search for poses with the learned potential PET-MAD-S 1.6.0 and D3 (85 atoms): 1,022 s on 16 vCPUs (AMD EPYC).", "r²SCAN+rVV10 first steps from several poses in the DFT code, 2 runs (85 atoms): 1,553 to 1,908 s each on 8 vCPUs (AMD EPYC).", "r²SCAN+rVV10 relaxation, 3 runs (85 atoms): 284 to 929 s each on 8 vCPUs (AMD EPYC, Intel Xeon).", "run in the DFT code that needed more memory, 2 runs: 310 to 577 s each on 8 vCPUs (AMD EPYC, Intel Xeon).", "r²SCAN+rVV10 single point (85 atoms): 373 s on 16 vCPUs (AMD EPYC).", "r²SCAN+rVV10 single point, 2 runs (85 atoms): 362 to 372 s each on 8 vCPUs (AMD EPYC).", "rev-vdW-DF2 relaxation (85 atoms): 310 s on 8 vCPUs (AMD EPYC).", "rev-vdW-DF2 single point (85 atoms): 123 s on 8 vCPUs (AMD EPYC).", "vdW-DF2 relaxation (85 atoms): 898 s on 8 vCPUs (Intel Xeon).", "vdW-DF2 single point (85 atoms): 113 s on 16 vCPUs (Intel Xeon)."]}